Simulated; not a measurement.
{"formula": "CsNa3Tl2I6", "space_group": "C2/m", "property": "electric field gradients and quadrupole couplings", "method": {"name": "r²SCAN+rVV10", "program": "dft", "known_error": "In our tests on 74 crystals, 83 quadrupole couplings of various elements lay typically 10% from the measured ones, and within 25% four times in five, though small ones can be far off."}, "notes": ["The gradients are for atoms at rest. Vzz is the tensor's principal value of largest size. A coupling is the size of eQVzz/h, for the isotope's tabulated quadrupole moment Q (Stone, IAEA, INDC(NDS)-0833, 2021). A site's number counts its element's sites in the structure's order.", "Spin–orbit coupling is left out, which can move the gradients at and beside Tl and I. In our tests it moved some heavy elements' by next to nothing, and Bi's in Bi₂Se₃ by over half.", "We haven't compared a gradient at Tl with measurement, so the known error doesn't cover it.", "The remaining notes are on the crystal's structure and ground state.", "Without spin–orbit coupling, the gap in r²SCAN+rVV10 of a halide of Tl or Pb is typically about 10% too narrow.", "With spin–orbit coupling a gap in r²SCAN+rVV10 is usually too narrow, so it needn't be nearer the real one than the gap without."], "structure": {"cell": {"a": 21.261, "b": 4.704, "c": 9.835, "beta": 106.79}, "sites": [["Cs", "2a", 0, 0, 0], ["Na", "2c", 0, 0, 0.5], ["Na", "4i", 0.3334, 0, 0.1723], ["Tl", "4i", 0.3325, 0, 0.6692], ["I", "4i", 0.1641, 0, 0.5914], ["I", "4i", 0.1789, 0, 0.0698], ["I", "4i", 0.4911, 0, 0.2819]], "relaxed_in": "r²SCAN+rVV10", "starting_structure": "a calculated one from the Alexandria database"}, "values": {"sites": {"Cs": {"Vzz_1e21_V_per_m2": -5.63, "asymmetry": 0.47, "isotope": "133Cs", "quadrupole_coupling_size_MHz": 0.467, "highest_NQR_line_MHz": 0.098}, "Na1": {"Vzz_1e21_V_per_m2": 0.47, "asymmetry": 0.53, "isotope": "23Na", "quadrupole_coupling_size_MHz": 1.19, "highest_NQR_line_MHz": 0.62}, "Na2": {"Vzz_1e21_V_per_m2": -0.32, "asymmetry": 0.08, "isotope": "23Na", "quadrupole_coupling_size_MHz": 0.802, "highest_NQR_line_MHz": 0.402}, "Tl": {"Vzz_1e21_V_per_m2": -3.34, "asymmetry": 0.12}, "I1": {"Vzz_1e21_V_per_m2": 4.25, "asymmetry": 0.06, "Vzz_axis": "at 57° to its shortest bond (to Na)", "isotope": "127I", "quadrupole_coupling_size_MHz": 70.7, "highest_NQR_line_MHz": 21.2}, "I2": {"Vzz_1e21_V_per_m2": -6.01, "asymmetry": 0.67, "Vzz_axis": "towards a neighbouring Na", "isotope": "127I", "quadrupole_coupling_size_MHz": 99.9, "highest_NQR_line_MHz": 27.9}, "I3": {"Vzz_1e21_V_per_m2": 6.09, "asymmetry": 0.5, "Vzz_axis": "towards a neighbouring Na", "isotope": "127I", "quadrupole_coupling_size_MHz": 101, "highest_NQR_line_MHz": 29.1}}}, "ground_state": {"method": "r²SCAN+rVV10", "program": "dft", "energy_above_hull_meV_per_atom": 36, "magnetic_order": "none"}, "notes_on_the_results": {"notes": ["By Löwdin's projections, I1's p orbital along the axis of Vzz holds 1.80 electrons, and the two across it 1.83 each on average; I2's p orbital along the axis of Vzz holds 1.85 electrons, and the two across it 1.82 each on average; I3's p orbital along the axis of Vzz holds 1.82 electrons, and the two across it 1.85 each on average. These counts move charge from anions to cations, so they compare only between sites with like neighbours, and to about 0.03 electron. In our tests an imbalance of under 0.2 electron followed the gradient poorly."]}, "run_times": {"this_property": ["r²SCAN+rVV10 single point with electric field gradients (12 atoms, 96 k-points): 16 s on 16 vCPUs (Intel Xeon).", "r²SCAN+rVV10 single point (12 atoms, 96 k-points): 14 s on 16 vCPUs (AMD EPYC).", "Together these used 8.0 vCPU-minutes."]}}